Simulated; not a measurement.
{"material": "amorphous Si₁₅Ge₁₂Te₃₈Se₃₅", "nominal_atomic_percent": {"Ge": 12.0, "Se": 35.0, "Si": 15.0, "Te": 38.0}, "how_its_cells_were_made": "A learned potential (a NEP) cooled 6 melts of about 100 atoms (starting temperature 1200 K) at 0.7 K/ps, under 0.3 GPa, and another, PET-MAD, annealed them. VASP, in r²SCAN+rVV10 without spin, then relaxed each glass's atoms and volume at 0 K. The melts were cooled under a load, which was chosen to bring six trial glasses near their measured densities. So fast a quench leaves more disorder than a real glass has, and the composition may really crystallise or unmix.", "cells": 6, "density": {"method": "The volume that VASP's r²SCAN+rVV10 gave after the learned potential's quench.", "known_error": "It was about 4% under the measured density in 32 chalcogenide glasses and films.", "g_per_cm3": 4.42}, "thermal_conductivity": {"method": "Calculated by the harmonic theory of Allen and Feldman, in r²SCAN+rVV10 without spin, by our plane-wave PAW DFT code. That relaxed each cell's atoms again at its volume, to 0.003 eV/Å, and found its force constants by perturbation theory, at 300 eV and Γ. They were interpolated to 4×4×4 wavevectors, with the long-ranged forces of the Born charges. Those forces are left out in cells 4 and 6, and the levels there are smeared by 0.05 eV. A mode's diffusivity sums its couplings to the others by the heat flux, and we gave that sum's delta function a Gaussian's standard deviation of 0.37 to 0.38 meV, which is four spacings of the lower half of the modes. The modes have Bose–Einstein statistics, and the structure is frozen at every temperature. Anharmonicity, the long free paths of sound waves, any electrons' heat and a film's interfaces are left out.", "known_error": "It usually reads low, and it failed its check on changes. For about 35 chalcogenide glasses and films at room temperature, it gave a median of about 0.75 of the measured value, and 0.6 to 1.15 for eight in ten. Most bulk selenides read about 0.7, as did Ge₂Sb₂Te₅, the best-measured film, while one laboratory's films and two Te-rich glasses mostly read high. It followed the changes among bulk Ge–Ga–Se glasses, but among like tellurides it did worse than assuming none. Other temperatures are unchecked, and many such glasses soften or crystallise below 600 K.", "numerical_tests": "In tests on about ten chalcogenide cells, another k-point moved the value at 300 K by up to 4%, and the recommended 500 eV by about 1% at most. Leaving out the Born charges' forces lowered it by 2 to 6%. VASP's force constants, with our own sum, gave 7% more in one cell. Twice the atoms moved GeSe₂'s by −1 ± 3%.", "cautions": ["Some of these results are doubtful; see the notes after them."], "at_300_k_w_per_m_k": 0.125, "its_standard_error_over_the_cells": 0.002, "by_cell_at_300_k_w_per_m_k": {"1": 0.119, "2": 0.125, "3": 0.127, "4": 0.118, "5": 0.129, "6": 0.134}, "thermal_diffusivity_at_300_k_mm2_per_s": 0.108, "by_temperature_w_per_m_k": {"100 K": 0.115, "150 K": 0.12, "200 K": 0.123, "250 K": 0.124, "300 K": 0.125, "400 K": 0.126, "500 K": 0.126, "600 K": 0.127}, "notes_on_the_results": {"cautions": ["In cells 2 and 6, some interpolated modes away from Γ are imaginary, and are left out.", "Cell 6: Its response to a field was very uneven, or off by over 10% by the program's estimate, so it was run again without the field."]}}, "minimum_thermal_conductivity": {"method": "Cahill and Pohl's formula, for comparison, with the speeds of sound from Voigt's averages of VASP's r²SCAN+rVV10 elastic constants. For those a learned potential proposed how the ions follow a strain.", "known_error": "It reads high. For about 35 chalcogenides, the value at 300 K was a median 1.3 times the measured one, and 1.1 to 2.1 for eight in ten. Such cells' Young's moduli average about 14% under the measured ones, so the speeds are probably a little low.", "longitudinal_and_transverse_speeds_km_per_s": [2.11, 1.11], "at_300_k_w_per_m_k": 0.23, "at_high_temperature_w_per_m_k": 0.23}, "thermodynamics": {"method": "Our harmonic sums over the same r²SCAN+rVV10 modes of our DFT code, at constant volume.", "known_error": "They weren't checked against measurements. They leave out anharmonicity, expansion, the glass transition and the configurational entropy.", "heat_capacity_j_per_g_k": {"100 K": 0.191, "150 K": 0.224, "200 K": 0.243, "250 K": 0.254, "300 K": 0.261, "400 K": 0.269, "500 K": 0.273, "600 K": 0.275}, "vibrational_entropy_at_300_k_j_per_k_and_mole_of_atoms": 41.8, "zero_point_energy_mev_per_atom": 29.1}, "vibrations": {"method": "Our sums over the same harmonic r²SCAN+rVV10 modes and Allen–Feldman diffusivities of our DFT code, with the cells pooled. A participation ratio is 1 where all atoms share a mode's energy equally.", "known_error": "They weren't checked against measurements. In four cells of various glasses, VASP's wavenumbers agreed within about 5 cm⁻¹ (root mean square). So small a cell describes the lowest band poorly, and overstates a localised mode's participation ratio.", "columns": ["per cent of the modes", "their mean diffusivity in mm²/s", "per cent of the conductivity at 300 K", "their mean participation ratio at Γ", "per cent of the infrared intensity at Γ, by the Born charges of cells 1, 2, 3 and 5"], "by_wavenumber_per_cm": {"0 to 50": [18.9, 0.278, 52.0, 0.38, 2.2], "50 to 100": [27.1, 0.134, 35.7, 0.38, 5.2], "100 to 150": [13.9, 0.052, 7.0, 0.22, 5.5], "150 to 200": [11.6, 0.017, 1.9, 0.11, 4.7], "200 to 250": [9.4, 0.009, 0.8, 0.07, 10.7], "250 to 300": [4.1, 0.007, 0.3, 0.05, 6.6], "300 to 350": [2.1, 0.003, 0.0, 0.03, 3.6], "350 to 400": [4.7, 0.035, 1.2, 0.06, 34.9], "400 to 450": [4.9, 0.024, 0.8, 0.06, 19.0], "450 to 500": [3.3, 0.014, 0.3, 0.06, 7.6], "500 to 550": [0.1, 0.001, 0.0, 0.03, 0.0]}}, "dielectric_response": {"method": "Perturbation theory in r²SCAN+rVV10 by our DFT code, on one shifted k-point, with the ions' part from the harmonic modes at Γ. One soft mode can dominate that part in a cell, so these are medians over cells 1, 2, 3 and 5.", "known_error": "These weren't checked against measurements, and defect levels in a quenched cell's gap can inflate them. In 99 chalcogenide cells the electronic constant was a median 6% above that of a method in VASP, and the static one 9%. In cells 1, 3 and 5, the program warned that the k-points may be too few for this response.", "electronic_dielectric_constant": 8.54, "static_dielectric_constant": 14.5, "mean_born_charges_e": {"Ge": 2.07, "Se": -1.4, "Si": 2.36, "Te": -0.31}}, "run_times": ["r²SCAN+rVV10 relaxation, perturbation theory with a field and Allen–Feldman sums in our DFT code, 5 runs (100 atoms): 1,115 to 2,012 s each on 16 vCPUs (AMD EPYC).", "r²SCAN+rVV10 relaxation, perturbation theory and Allen–Feldman sums in our DFT code, 2 runs (100 atoms): 744 to 2,747 s each on 16 vCPUs (AMD EPYC)."]}